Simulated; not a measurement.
{"formula": "WPd12Zn3", "space_group": "P4/mmm", "property": "electric field gradients and quadrupole couplings", "method": {"name": "r²SCAN", "program": "our DFT code", "known_error": "In our tests on 74 crystals, 83 quadrupole couplings of various elements lay typically 10% from the measured ones, and within 25% four times in five, though small ones can be far off."}, "notes": ["The gradients are for atoms at rest. Vzz is the tensor's principal value of largest size. A coupling is the size of eQVzz/h, for the isotope's tabulated quadrupole moment Q (Stone, IAEA, INDC(NDS)-0833, 2021). A site's number counts its element's sites in the structure's order.", "Spin–orbit coupling is left out, which can move the gradients at and beside W. In our tests it moved some heavy elements' by next to nothing, and Bi's in Bi₂Se₃ by over half.", "We haven't compared a gradient at W with measurement, so the known error doesn't cover it."], "caution": "Some of these results are doubtful; see the notes after them.", "structure": {"cell": {"a": 3.868, "c": 15.644}, "sites": [["W", "1a", 0, 0, 0], ["Pd", "1c", 0.5, 0.5, 0], ["Pd", "1d", 0.5, 0.5, 0.5], ["Pd", "2h", 0.5, 0.5, 0.2479], ["Pd", "4i", 0, 0.5, 0.1214], ["Pd", "4i", 0, 0.5, 0.3752], ["Zn", "1b", 0, 0, 0.5], ["Zn", "2g", 0, 0, 0.255]], "relaxed_in": "r²SCAN", "starting_structure": "a calculated one from the Alexandria database"}, "values": {"sites": {"W": {"Vzz_1e21_V_per_m2": 1.9, "asymmetry": 0.0}, "Pd1": {"Vzz_1e21_V_per_m2": -8.04, "asymmetry": 0.0, "isotope": "105Pd", "quadrupole_coupling_size_MHz": 128, "highest_NQR_line_MHz": 38.5}, "Pd2": {"Vzz_1e21_V_per_m2": -1.15, "asymmetry": 0.0, "isotope": "105Pd", "quadrupole_coupling_size_MHz": 18.3, "highest_NQR_line_MHz": 5.48}, "Pd3": {"Vzz_1e21_V_per_m2": -2.96, "asymmetry": 0.0, "isotope": "105Pd", "quadrupole_coupling_size_MHz": 47.2, "highest_NQR_line_MHz": 14.1}, "Pd4": {"Vzz_1e21_V_per_m2": -7.31, "asymmetry": 0.23, "isotope": "105Pd", "quadrupole_coupling_size_MHz": 117, "highest_NQR_line_MHz": 34.6}, "Pd5": {"Vzz_1e21_V_per_m2": 1.35, "asymmetry": 0.46, "isotope": "105Pd", "quadrupole_coupling_size_MHz": 21.5, "highest_NQR_line_MHz": 6.21}, "Zn1": {"Vzz_1e21_V_per_m2": -0.15, "asymmetry": 0.0, "Vzz_axis": "along c", "isotope": "67Zn", "quadrupole_coupling_size_MHz": 0.44, "highest_NQR_line_MHz": 0.132}, "Zn2": {"Vzz_1e21_V_per_m2": 0.54, "asymmetry": 0.0, "Vzz_axis": "along c", "isotope": "67Zn", "quadrupole_coupling_size_MHz": 1.59, "highest_NQR_line_MHz": 0.476}}}, "ground_state": {"method": "r²SCAN", "program": "our DFT code", "energy_above_hull_meV_per_atom": 47, "magnetic_order": "none"}, "notes_on_the_results": {"notes": ["At Zn1, a coarser mesh of k-points changes the gradient by 14%.", "The gradient at Pd1, Pd2, Pd3, Pd4 and Pd5 is what is left of large parts that cancel. In our repeats of gradients over 0.3 × 10²¹ V/m² that passed our other checks, our DFT code's and VASP's sizes differed by over a quarter at 3 of 36 sites of Pd and 12 of 55 of Pt.", "At W, Pd1, Pd2, Pd3, Pd4 and Pd5, a coarser mesh of k-points may change the gradient by up to a quarter, or by 0.04 × 10²¹ V/m² where it is small."]}, "run_times": {"this_property": ["Our DFT code, r²SCAN single point with electric field gradients (16 atoms, 864 k-points): 30 s on 16 vCPUs (Intel Xeon).", "Our DFT code, r²SCAN single point with electric field gradients (16 atoms, 392 k-points): 73 s on 4 vCPUs (Intel Xeon).", "Together these used 13 vCPU-minutes."]}}